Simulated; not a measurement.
{"formula": "VO(PO4)", "space_group": "P4/n", "property": "point defect", "of": {"defect": "interstitial O"}, "method": {"name": "r²SCAN+rVV10 supercell at one k-point, searched from several starting structures in PBEsol, corrected for its size, and set against HSE06's band edges", "program": "VASP 6.6.1, with our DFT code for the band edges and the permittivity, and pydefect 0.10.1 for the correction", "known_error": "This sort of defect wasn't checked systematically, but donors' levels deeper than 0.1 eV were 0.4 eV from measured ones on average, and anion vacancies' 0.6 eV; formation energies were 0.5 eV off for Schottky and Frenkel pairs, nearly all in halides, and a like calculation of neutral oxygen vacancies was 0.8 eV off."}, "notes": ["Charges from +2 to −2 were calculated, in a supercell of 84 atoms whose images lie 9.7 Å apart. There, at one mean-value k-point, away from Γ, VASP relaxed 17 defect structures with PBEsol, and then, with r²SCAN+rVV10, the best at each charge that the defect held. A relaxation stops, often at its first step in the second functional, once it is predicted to gain under 4 meV more in the first or 8 meV in the second, and that gain is counted. One that runs out of steps may have up to 50 meV left. The size correction (after Kumagai and Oba) uses a static permittivity of 3.8 to 18.3 by axis.", "O₂ is taken as no richer than at 1000 K and 1 bar, and all else is at 0 K.", "Each charge's spin was chosen at a k-point that splits degenerate levels, and in PBEsol unless another came close there, so a higher one may be the true one. Only its likeliest places were calculated, so a lower one may have been missed. Only the nearest neighbours are listed, so longer bonds may be left out. In such a compound of V, HSE06's gap may be too wide as well as too narrow, and the levels' depths err with it. The edges' error also passes into the formation energies of charged states, and of those with a shallow or localised carrier.", "The remaining notes are on the crystal's structure and ground state.", "The gap in r²SCAN+rVV10 is typically 20 to 30% too narrow, by our tests."], "caution": "Some of these results are doubtful; see the notes after them.", "values": {"host_band_gap_eV": 3.1, "stable_charges": [2, 0], "further_charges_may_be_stable": true, "transition_levels": [{"charges": "+2/0", "above_valence_band_eV": 1.36, "below_conduction_band_eV": 1.74}], "formation_energy_with_fermi_level_at_valence_band_top_eV": {"+2": 0.05, "+1": 1.49, "0": 2.78}, "formation_energy_with_fermi_level_in_mid_gap_eV": 2.78, "growth_for_these_energies": {"favours_the_defect": "most", "chemical_potentials_from_elements_at_0_K_eV": {"O": -1.1}, "in_equilibrium_with": ["O₂ gas at 1000 K and 1 bar"]}, "opposite_growth": {"chemical_potentials_from_elements_at_0_K_eV": {"O": -1.58}, "in_equilibrium_with": ["solid VP₂O₇ from Alexandria", "solid V₄O₅(PO₄)₂ from the Materials Project"], "adds_to_formation_energy_eV": 0.48}, "unpaired_electrons": {"+2": 2, "0": 0}, "capture_of_a_carrier": {"charge_before": 2, "captures": "electron", "zero_phonon_line_eV": 1.67, "relaxation_energy_eV": 0.24, "mean_phonon_energy_meV": 119, "huang_rhys_factor": null, "classical_barrier_to_nonradiative_capture_eV": 2.12, "emission_peak_if_radiative_eV": 1.43, "emission_width_at_300_K_eV": 0.4}}, "structure": {"origin_choice": 2, "cell": {"a": 6.16, "c": 4.156}, "sites": [["V", "2c", 0.25, 0.25, 0.1235], ["P", "2a", 0.25, 0.75, 0], ["O", "2c", 0.25, 0.25, 0.7458], ["O", "8g", 0.0486, 0.7272, 0.7845]], "relaxed_in": "r²SCAN+rVV10", "starting_structure": "a calculated one from the Materials Project"}, "ground_state": {"method": "r²SCAN+rVV10", "program": "our DFT code", "energy_above_hull_meV_per_atom": 21, "magnetic_order": "none"}, "notes_on_the_results": {"notes": ["Aligned by the mean electrostatic potential, HSE06's valence-band top lies 0.73 eV below r²SCAN+rVV10's, and its conduction-band bottom 0.56 eV above r²SCAN+rVV10's, whose gap is 1.81 eV with the supercell's settings. Unless it is said below, a deep level stays put while those edges move, so its depth changes by that edge's shift.", "The level (+2/0) takes more than one electron at once, but there the charge +1 lies 0.07 eV higher, so near that a negative U isn't shown.", "At a charge of −1, with one unpaired electron and 44% of the atoms' spin on one V, it has 1 O at 1.41 Å. At a charge of 0, it has 1 O at 1.44 Å. At a charge of +2, with two unpaired electrons and 93% of the atoms' spin on two O, it has 1 O at 1.23 Å, and one V atom has moved 0.9 Å away from it.", "At a charge of −2 it or the atoms near it can rearrange, but the best such structure that was found misses being stable by 0.05 eV where it comes nearest: it has 1 P at 1.66 Å and 1 V at 1.84 Å, and one O atom has moved 0.7 Å away from it.", "From its element at 0 K, whatever else that would form, it costs 1.10 eV less.", "At a charge of +2 the defect can capture an electron from the conduction-band bottom, which frees 1.67 eV. The atoms then move, by 4.2 amu^½ Å in mass-weighted distance, and give 0.24 eV to phonons, so the emission peaks at 1.43 eV. By the forces that set off that motion, the phonons' mean energy is 119 meV, and so the Huang–Rhys factor is 2.0. That makes the band 0.40 eV wide at half its height in the cold, and 0.40 eV at 300 K. The two states' parabolas cross 2.1 eV up, which is the classical barrier to capture without light. Any error in HSE06's gap passes into these energies. This capture is at the level (+2/+1), 1.43 eV above the valence-band top and 1.67 eV below the conduction-band bottom. That isn't among the levels above, since the state at a charge of +1 misses being stable by 0.07 eV where it comes nearest. In that state, with one unpaired electron and 81% of the atoms' spin on two O, it has 1 O at 1.28 Å. Stiff modes rule the phonons' mean energy, and far softer ones the atoms' motion, so that Huang–Rhys factor can't be trusted. The electron is taken from its band's edge, though by this method it first traps itself in this crystal, by 0.54 eV, which would lower the zero-phonon line by as much. In our tests in GaN, this method's emission peaks were 0.15 to 0.9 eV too low.", "Not every starting structure settled in the search for a distortion that traps a hole at a charge of −2, so a lower state at a charge of −1 may have been missed.", "These further numbers aren't settled. At a charge of −1 the search for a trapped hole found one that is bound by 1.91 eV, but its level reached the gap's other edge, where this method can't follow it. The distortion that traps the hole costs 0.64 eV, so that its light would peak at 0.55 eV.", "At a charge of −1, but for the move of the conduction-band bottom to HSE06's, electrons are bound hardly more deeply than in the perfect crystal, if at all, and may lie on the host. So that charge isn't counted. Whether a charge more negative than 0 is stable isn't known, since that turns on an energy that this method can't give.", "These numbers aren't settled, and are only for information. With the Fermi level at the valence-band top, the formation energy came out at 5.35 eV at a charge of −1 and 8.50 eV at −2. Counted from the valence-band top, the runs put the level (0/−1) at 2.56 eV.", "The remaining notes are on the crystal's structure and ground state.", "The crystal lies 21 meV per atom above another structure of this formula, one from the Materials Project in space group P4/n too but with its atoms arranged differently."]}, "run_times": {"this_property": ["Our DFT code, r²SCAN single point, 2 runs (14 atoms): 7 s (54 k-points) and 11 s (216 k-points) on 4 vCPUs (AMD EPYC).", "Our DFT code, r²SCAN single point with band energies, 3 runs (14 atoms): from 6 s (54 k-points, bands at 6 k-points) to 12 s (54 k-points, bands at 67 k-points) on 4 vCPUs (AMD EPYC), summing to 28 s.", "Our DFT code, HSE06 single point with band energies (14 atoms, 54 k-points, bands at 1 k-point): 34 s on 16 vCPUs (AMD EPYC).", "Our DFT code, r²SCAN DFPT Γ-point phonons, permittivity and Born charges with their ground state (14 atoms, 90 k-points, further k-points of its own for the field's response): 34 s on 16 vCPUs (AMD EPYC).", "pydefect, finite-size charge corrections, 26 runs: 2 to 5 s each on 4 vCPUs (Intel Xeon), summing to 70 s.", "Its runs, timed or not, include those on the perfect crystal, and any on an element, but not those behind its hull of competing phases."]}}